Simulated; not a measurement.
{"material": "amorphous Si₅₆B₄₄ oxynitride with 54% N", "family": "silicate glasses and oxynitrides", "design": {"base": "Si", "second": "B", "second_percent": 44, "third": null, "third_percent": 0, "fourth": null, "fourth_percent": 0, "nitrogen": 54}, "nominal_atomic_percent": {"B": 18.32, "N": 31.51, "O": 26.85, "Si": 23.32}, "method": "One cell of this glass, which learned potentials quenched from the melt and DFT then relaxed. One cell's values scatter about the glass's. Springs kept the hot anions from pairing. So fast a quench leaves more disorder than a real glass has, and the composition may really crystallise or unmix. VASP then calculated the cells in r²SCAN+rVV10 at one k-point, without spin. A cell counts as relaxed if no force is over 0.15 eV/Å. A learned potential proposes how the ions follow a strain or a field, and directions in which it slides are pinned. That can leave one cell's modulus a fifth too high. The moduli are Voigt's averages, an upper bound. Neighbours are counted within 1.32 times the cation's usual distance to its three nearest anions, and their means are over the cations. The mean bond length averages each kind of bond's median. The formation energy is from the elements' crystals and molecules, whose runs had their own cutoff and k-meshes, with no correction. The electrons' responses are plain r²SCAN's. The spectrum is of independent electrons on a finer mesh, with the empty bands raised by HSE06's shift. Tauc's line is fitted where α is 30,000 to 200,000 per cm, and no gap is given where it ends well below the cells' lowest transitions. The index is at 633 nm, from ε∞ in a finite field, with that spectrum's dispersion.", "check_against_measurements": {"summary": "Against measurements on dense films and bulk glasses of oxides and oxynitrides, this method's mean error, and its root-mean-square error in a change, were: density 1% low and 5% (45 cases); Young's modulus 18% low and 21% (29 cases); index 1% high and 3% (34 cases); dielectric constant κ 3% low and 37% (76 cases); Tauc gap 13% low and 23% (31 cases, and 1 with no value). Over amorphous materials of all sorts, they were 1% high and 2% for 50 bond lengths, and 1% high and 13% for 53 coordination numbers. No formation energy or thermal conductivity was compared.", "properties": {"density": {"bar": "met", "least_change_taken_as_resolved": "12%"}, "Young's modulus": {"bar": "missed, with an error in a change of 21% (23% among films), against a bar of 11% and 64% for predicting no change", "least_change_taken_as_resolved": "26%"}, "refractive index": {"bar": "missed, with an error in a change of 4.1% among films, against a bar of 3.5% and 19% for predicting no change", "least_change_taken_as_resolved": "7%"}, "dielectric constant κ": {"bar": "missed, with an error in a change of 37% (45% among films), against a bar of 15% and 90% for predicting no change", "least_change_taken_as_resolved": "57%"}, "Tauc gap": {"bar": "missed, with an error in a change of 23%, against a bar of 9% and 39% for predicting no change", "least_change_taken_as_resolved": "26%"}, "mean bond length": {"bar": "missed, with an error in a change of 2.7% among films, against a bar of 2% and 22% for predicting no change", "least_change_taken_as_resolved": "4%"}, "mean coordination number": {"bar": "missed, with an error in a change of 13% (15% among films), against a bar of 10% and 69% for predicting no change", "least_change_taken_as_resolved": "17%"}}}, "atoms_in_the_cell": {"B": 18, "N": 30, "O": 26, "Si": 22}, "density_g_per_cm3": 2.603, "youngs_modulus_gpa": 164.294, "mean_coordination": 3.6, "mean_bond_length_angstrom": 1.6, "formation_energy_ev_per_atom": -1.711, "bulk_modulus_gpa": 102.119, "shear_modulus_gpa": 66.685, "failures": [], "structure_from_the_learned_potential": {"cubic_cell_side_angstrom": 10.184, "positions_angstrom": {"B": [[4.015, 0.094, 3.475], [0.141, 9.629, 9.158], [2.288, 4.441, 6.018], [1.496, 10.06, 6.16], [0.217, 8.299, 4.882], [0.527, 2.956, 1.773], [6.54, 1.832, 1.426], [6.799, 9.637, 1.127], [6.719, 5.269, 6.662], [8.641, 6.465, 4.871], [0.92, 2.496, 6.109], [3.69, 0.476, 5.561], [9.869, 0.255, 6.704], [3.601, 7.901, 9.044], [9.593, 4.15, 5.126], [4.058, 2.164, 1.571], [3.791, 5.744, 4.416], [6.471, 5.446, 4.223]], "N": [[9.034, 7.759, 4.357], [9.051, 6.409, 0.142], [5.106, 5.204, 3.988], [1.071, 1.932, 2.674], [3.106, 6.103, 3.173], [3.288, 0.965, 1.168], [1.082, 5.484, 9.767], [9.73, 4.0, 1.846], [5.433, 5.236, 7.21], [7.111, 2.44, 2.63], [4.822, 7.647, 6.132], [3.248, 1.039, 4.307], [7.671, 8.529, 1.675], [9.751, 3.325, 6.399], [0.342, 9.261, 5.911], [3.511, 9.042, 2.824], [1.822, 3.297, 5.187], [4.782, 2.477, 7.332], [0.936, 1.18, 6.494], [3.129, 8.348, 0.159], [3.226, 6.686, 8.3], [2.854, 9.763, 6.304], [0.838, 10.134, 0.225], [7.126, 6.187, 5.464], [9.438, 10.135, 8.136], [3.53, 3.18, 2.551], [5.069, 0.134, 5.975], [0.586, 8.224, 9.139], [6.78, 2.092, 5.338], [3.168, 5.526, 5.688]], "O": [[7.478, 4.44, 1.098], [1.063, 2.693, 0.497], [5.308, 2.214, 0.997], [5.495, 9.359, 0.853], [8.783, 0.78, 5.977], [5.346, 0.507, 3.261], [7.235, 0.739, 0.949], [8.979, 3.246, 4.265], [1.785, 4.495, 7.315], [6.834, 0.692, 7.879], [4.428, 8.835, 8.441], [7.524, 5.112, 3.434], [7.376, 8.581, 6.75], [7.64, 8.63, 9.32], [4.832, 5.075, 1.163], [7.665, 4.377, 7.07], [3.593, 4.18, 9.081], [7.888, 0.106, 3.661], [9.228, 3.871, 9.204], [1.234, 7.799, 1.848], [6.468, 8.245, 4.111], [6.416, 6.574, 10.172], [6.13, 3.963, 9.315], [1.406, 7.823, 4.362], [9.6, 5.485, 5.052], [9.627, 5.999, 7.67]], "Si": [[1.583, 1.232, 1.072], [4.288, 9.091, 6.858], [4.958, 3.809, 8.209], [3.937, 9.473, 1.171], [0.006, 6.678, 9.07], [7.733, 7.478, 0.295], [4.151, 6.293, 6.878], [7.811, 9.588, 8.012], [2.347, 7.687, 3.059], [2.382, 5.176, 8.731], [7.868, 8.687, 3.388], [4.135, 4.815, 2.547], [1.457, 8.508, 0.409], [6.716, 1.256, 3.815], [9.746, 4.81, 0.305], [6.202, 5.008, 0.325], [2.388, 2.401, 3.725], [5.87, 1.433, 6.745], [9.162, 4.42, 7.703], [8.442, 2.266, 5.605], [8.084, 3.842, 2.509], [6.439, 7.834, 5.669]]}}, "structure_relaxed_by_dft": {"cubic_cell_side_angstrom": 10.169, "positions_angstrom": {"B": [[4.007, 0.083, 3.477], [0.133, 9.618, 9.146], [2.27, 4.454, 6.002], [1.504, 10.041, 6.181], [0.224, 8.294, 4.885], [0.527, 2.955, 1.777], [6.536, 1.844, 1.4], [6.802, 9.632, 1.107], [6.704, 5.245, 6.644], [8.637, 6.459, 4.871], [0.928, 2.499, 6.116], [3.68, 0.478, 5.588], [9.848, 0.265, 6.699], [3.614, 7.881, 9.035], [9.617, 4.144, 5.112], [4.054, 2.164, 1.566], [3.777, 5.746, 4.412], [6.46, 5.434, 4.226]], "N": [[9.024, 7.756, 4.356], [9.031, 6.408, 0.132], [5.098, 5.212, 3.997], [1.069, 1.925, 2.672], [3.088, 6.083, 3.161], [3.285, 0.962, 1.174], [1.066, 5.474, 9.751], [9.719, 3.996, 1.849], [5.418, 5.21, 7.189], [7.097, 2.441, 2.615], [4.811, 7.631, 6.113], [3.223, 1.007, 4.324], [7.663, 8.524, 1.671], [9.751, 3.324, 6.389], [0.344, 9.251, 5.915], [3.509, 9.019, 2.815], [1.802, 3.306, 5.178], [4.743, 2.448, 7.324], [0.947, 1.186, 6.493], [3.125, 8.342, 0.147], [3.222, 6.671, 8.294], [2.856, 9.763, 6.372], [0.835, 10.12, 0.231], [7.122, 6.173, 5.462], [9.419, 10.133, 8.131], [3.531, 3.164, 2.563], [5.073, 0.124, 5.962], [0.587, 8.214, 9.112], [6.759, 2.112, 5.326], [3.144, 5.533, 5.676]], "O": [[7.489, 4.444, 1.087], [1.067, 2.695, 0.489], [5.299, 2.221, 0.975], [5.497, 9.342, 0.844], [8.759, 0.805, 5.99], [5.327, 0.521, 3.254], [7.234, 0.749, 0.92], [8.981, 3.239, 4.247], [1.774, 4.496, 7.308], [6.819, 0.705, 7.871], [4.478, 8.796, 8.44], [7.511, 5.103, 3.429], [7.366, 8.576, 6.74], [7.627, 8.627, 9.309], [4.841, 5.048, 1.168], [7.652, 4.344, 7.04], [3.584, 4.164, 9.071], [7.871, 0.114, 3.663], [9.199, 3.851, 9.184], [1.224, 7.785, 1.837], [6.456, 8.224, 4.096], [6.399, 6.56, 10.137], [6.132, 3.948, 9.286], [1.414, 7.815, 4.363], [9.595, 5.475, 5.028], [9.589, 5.992, 7.648]], "Si": [[1.582, 1.234, 1.073], [4.3, 9.074, 6.863], [4.944, 3.787, 8.196], [3.942, 9.462, 1.162], [10.168, 6.67, 9.046], [7.713, 7.469, 0.294], [4.139, 6.279, 6.866], [7.799, 9.586, 8.002], [2.34, 7.668, 3.051], [2.373, 5.163, 8.726], [7.861, 8.68, 3.383], [4.133, 4.8, 2.552], [1.453, 8.493, 0.4], [6.699, 1.263, 3.806], [9.706, 4.799, 0.304], [6.201, 4.993, 0.315], [2.382, 2.381, 3.734], [5.859, 1.431, 6.73], [9.147, 4.403, 7.683], [8.42, 2.283, 5.59], [8.077, 3.833, 2.512], [6.431, 7.821, 5.659]]}}, "run_times": ["melt and quench on the learned potential PET-MAD-S 1.6 (with VASP's single points, to correct its pressure), 6 runs (96 to 103 atoms): 6,275 to 7,249 s each on 4 vCPUs (AMD EPYC).", "r²SCAN+rVV10 relaxation in VASP, 6 runs (96 to 103 atoms): 212 to 2,183 s each on 16 vCPUs (AMD EPYC, Intel Xeon).", "r²SCAN response to a field in VASP, 4 runs (96 to 101 atoms): 585 to 920 s each on 16 vCPUs (AMD EPYC, Intel Xeon).", "r²SCAN+rVV10 force constants in VASP, 4 runs (96 to 101 atoms): 418 to 1,001 s each on 16 vCPUs (AMD EPYC).", "r²SCAN+rVV10 elastic constants in VASP, 6 runs (96 to 103 atoms): 452 to 676 s each on 16 vCPUs (AMD EPYC, Intel Xeon).", "HSE06 levels in VASP, 4 runs (96 to 101 atoms): 59 to 152 s each on 16 vCPUs (AMD EPYC, Intel Xeon).", "r²SCAN optical spectrum in VASP, 4 runs (96 to 101 atoms): 306 to 554 s each on 16 vCPUs (AMD EPYC, Intel Xeon)."]}